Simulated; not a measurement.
{"material": "amorphous Si₅₀H₃₃N₁₇ at 1.855 g/cm³", "nominal_atomic_percent": {"H": 33.0, "N": 17.0, "Si": 50.0}, "how_its_cells_were_made": "Learned potentials (NEPs) cooled 6 melts of about 129 atoms (starting temperature 2700 to 3400 K) at 6 to 24 K/ps, at the stated density. Of several coolings of each, the amorphous one of lowest energy was annealed by the learned potential PET-MAD. The amorphous ones were 4 from NEP89 and 2 from the NEP fitted to PBEsol. VASP, in r²SCAN+rVV10 without spin, then relaxed each glass's atoms at 0 K. Springs hindered gas molecules from forming while it was hot. The density is an input. So fast a quench leaves far more dangling bonds than a real film has, and the composition may really crystallise or unmix.", "cell": "Number 2 of 6. One cell's values scatter about the glass's.", "atoms_in_the_cell": {"H": 44, "N": 22, "Si": 66}, "structure": {"method": "A learned potential's quench, last relaxed in r²SCAN+rVV10 by our DFT code.", "cubic_cell_side_angstrom": 12.546, "positions_angstrom": {"H": [[4.82, 9.53, 11.24], [2.35, 1.18, 6.61], [11.3, 5.74, 11.88], [10.01, 3.92, 1.65], [1.44, 10.7, 8.02], [4.19, 1.4, 5.85], [6.81, 4.21, 11.02], [10.52, 8.83, 6.38], [3.33, 6.43, 11.34], [10.97, 2.99, 11.14], [10.83, 9.52, 8.62], [6.46, 4.56, 0.06], [3.16, 2.27, 8.52], [7.19, 1.88, 11.93], [9.98, 1.05, 11.35], [3.83, 12.53, 7.17], [0.08, 8.69, 5.3], [11.46, 11.08, 11.92], [11.88, 2.61, 9.77], [8.12, 1.06, 8.57], [1.71, 0.62, 10.32], [12.25, 3.82, 6.26], [0.2, 0.89, 7.6], [6.52, 7.88, 9.81], [9.5, 0.28, 8.97], [10.18, 8.77, 10.46], [9.01, 6.88, 0.56], [1.65, 5.51, 1.16], [10.23, 6.16, 9.42], [12.31, 10.73, 5.95], [5.22, 9.56, 2.23], [8.6, 1.4, 1.95], [7.41, 6.32, 11.39], [10.4, 4.0, 6.99], [6.65, 5.21, 9.62], [10.08, 1.19, 7.11], [6.4, 9.12, 0.39], [5.08, 7.01, 11.53], [3.19, 3.47, 6.04], [9.34, 7.48, 11.0], [0.73, 11.45, 10.2], [3.01, 9.0, 7.6], [5.19, 9.69, 8.62], [10.97, 10.15, 4.32]], "N": [[9.83, 0.58, 12.24], [3.44, 3.92, 10.7], [1.83, 1.57, 10.67], [4.3, 11.64, 7.24], [10.87, 11.75, 1.86], [7.03, 0.88, 11.82], [6.31, 3.91, 11.85], [8.24, 11.02, 11.11], [11.79, 2.53, 10.77], [4.69, 12.02, 12.14], [9.45, 9.51, 0.78], [3.3, 11.04, 9.87], [4.75, 1.87, 10.64], [11.93, 5.69, 0.12], [8.01, 11.67, 1.28], [9.26, 8.45, 10.73], [5.94, 11.95, 9.66], [7.73, 1.45, 2.47], [8.53, 0.41, 9.23], [7.01, 8.7, 12.26], [0.98, 3.25, 0.3], [0.14, 0.68, 0.24]], "Si": [[9.73, 5.22, 6.46], [2.72, 8.57, 3.71], [4.14, 2.49, 1.29], [5.59, 0.44, 11.01], [4.41, 5.27, 3.8], [2.6, 10.81, 4.33], [4.57, 6.33, 1.64], [8.33, 11.48, 5.61], [3.21, 2.35, 10.0], [12.43, 6.12, 3.41], [10.25, 5.81, 4.27], [2.44, 10.01, 0.65], [7.91, 10.2, 7.55], [3.88, 10.64, 11.5], [11.94, 7.03, 1.25], [2.47, 5.33, 10.83], [1.53, 6.47, 9.0], [1.06, 8.38, 10.24], [10.63, 1.92, 4.15], [9.38, 10.81, 1.94], [5.47, 7.08, 7.3], [11.74, 0.05, 3.15], [0.98, 0.67, 1.82], [0.46, 11.65, 5.0], [0.91, 1.0, 6.29], [9.02, 7.77, 3.65], [7.51, 2.9, 3.4], [4.69, 11.07, 8.81], [0.93, 4.93, 12.53], [6.46, 7.45, 11.24], [4.67, 0.16, 1.21], [6.8, 7.93, 4.41], [9.61, 3.85, 3.09], [12.49, 2.81, 5.19], [8.29, 12.35, 12.23], [9.28, 1.07, 5.86], [2.76, 11.73, 2.19], [7.37, 2.4, 5.74], [9.84, 8.87, 7.71], [0.81, 8.51, 12.53], [9.71, 7.9, 1.4], [4.99, 8.27, 2.97], [5.38, 1.53, 4.97], [9.38, 6.66, 8.28], [9.5, 10.02, 4.14], [2.75, 7.83, 1.49], [6.82, 12.52, 2.23], [0.96, 7.56, 4.9], [7.15, 5.84, 8.37], [7.49, 4.57, 6.44], [5.21, 3.17, 3.24], [6.3, 11.94, 4.46], [0.55, 2.0, 11.75], [7.63, 11.51, 9.53], [8.48, 9.48, 11.87], [2.71, 4.64, 5.25], [11.25, 12.28, 0.23], [4.74, 3.27, 11.71], [3.31, 7.57, 7.88], [6.17, 9.1, 6.39], [4.62, 10.83, 5.72], [1.8, 6.3, 6.64], [1.85, 2.82, 1.76], [1.68, 10.54, 9.48], [1.11, 4.07, 3.65], [6.0, 5.95, 5.3]]}}, "density": {"method": "It's an input.", "g_per_cm3": 1.86}, "pressure": {"method": "The static pressure at that density, in r²SCAN+rVV10 by our DFT code.", "known_error": "It was within 1.5 GPa of VASP's in 19 films. It depends on the quench, and isn't a prediction of a deposited film's stress.", "gpa": 0.6}, "thermal_conductivity": {"method": "Calculated by the harmonic theory of Allen and Feldman, in r²SCAN+rVV10 without spin, by our plane-wave PAW DFT code. That relaxed the cell's atoms again at its volume, to 0.003 eV/Å, and found its force constants by perturbation theory, at 500 eV and the k-point (¼, ¼, ¼). They were interpolated to 4×4×4 wavevectors, with the long-ranged forces of the Born charges. A mode's diffusivity sums its couplings to the others by the heat flux, and we gave that sum's delta function a Gaussian's standard deviation of 1.2 meV, which is four spacings of the lower half of the modes. The modes have Bose–Einstein statistics, and the structure is frozen at every temperature. Anharmonicity, the long free paths of sound waves, any electrons' heat and a film's interfaces are left out.", "known_error": "It failed its check, and can read far too low. For 17 films of silicon nitride, silicon and carbon at room temperature, it gave a median 0.7 of the measured value, and 0.4 to 1.0 for eight in ten. It told them apart no better than one constant does. Hydrogenated silicon came out at a third of the measured value, and a bulk diamond-like carbon at under a tenth. Three carbon films read 0.8 to 1.5 at room temperature, and 0.4 to 0.9 at 100 K.", "at_300_k_w_per_m_k": 0.468, "along_x_y_and_z_at_300_k_w_per_m_k": [0.462, 0.493, 0.447], "by_temperature_w_per_m_k": {"100 K": 0.27, "150 K": 0.354, "200 K": 0.408, "250 K": 0.443, "300 K": 0.468, "400 K": 0.497, "500 K": 0.514, "600 K": 0.524}}, "dielectric_response": {"method": "Perturbation theory in r²SCAN+rVV10 by our DFT code, on a shifted 2×2×2 mesh, with the ions' part from the harmonic modes at Γ. One soft mode can dominate that part in a cell.", "known_error": "These weren't checked against measurements, and defect levels in a quenched cell's gap can inflate them. In 16 cells the electronic constant was a median 7% above that of a method in VASP, and the static one 11%.", "electronic_dielectric_constant": 7.4, "static_dielectric_constant": 10.2, "mean_born_charges_e": {"H": -0.22, "N": -2.3, "Si": 0.91}}, "run_times": ["r²SCAN+rVV10 relaxation, perturbation theory with a field and Allen–Feldman sums in our DFT code (132 atoms): 2,062 s on 16 vCPUs (AMD EPYC)."]}